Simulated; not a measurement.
{"formula": "La3InO6", "space_group": "Cmc2_1", "property": "point defect", "of": {"defect": "Zr on La's site", "site": ["La", "8b", 0.1958, 0.3934, 0.0432]}, "method": {"name": "DD-RSH-CAM supercell at one k-point, with the atoms held where r²SCAN left them after a search in PBEsol, and corrected for its size", "program": "VASP 6.6.1, with our DFT code for the band gap and the permittivities, and pydefect 0.10.1 for the correction", "known_error": "Seventeen donors' levels were 0.19 eV from measured ones on average, but the six deeper than 0.1 eV were 0.4 off and the worst 1.7."}, "notes": ["VASP then ran DD-RSH-CAM on four of the defect's structures and on the perfect cell, with the atoms held. Those are the states that were stable in r²SCAN or might become so, with any other spin that lay lowest in PBEsol but that neither of the two could hold, and the hybrid hasn't tested any other charge. The valence-band top is the perfect cell's highest level, moved by r²SCAN's step from its k-point to the true top, and the gap of 5.4 eV is DD-RSH-CAM's by our DFT code. DD-RSH-CAM's share of exact exchange falls from 100% at short range to 24% at long range, which is the inverse of the crystal's electronic permittivity, and is half way between at 0.3 Å.", "Where Zr has a partly filled d or f shell, its levels are less sure, since its structures and spins come from semilocal functionals, and a hybrid too can misplace such a shell.", "Each charge's spin was chosen at a k-point that splits degenerate levels, and in PBEsol unless another came close there, so a higher one may be the true one. Only the nearest neighbours are listed, so longer bonds may be left out.", "In our tests on nine oxides of Zn, Cd or main-group metals, DD-RSH-CAM's gap was always wider than the measured one, by 0.7 eV on average. So this gap may be too wide, and levels may lie nearer one edge or both than is given.", "The remaining notes are on the crystal's structure and ground state.", "The gap in r²SCAN is typically 20 to 30% too narrow, by our tests."], "structure": {"cell": {"a": 9.466, "b": 11.902, "c": 5.842}, "sites": [["La", "4a", 0, 0.1034, 0], ["La", "8b", 0.1958, 0.3934, 0.0432], ["In", "4a", 0, 0.314, 0.5678], ["O", "4a", 0, 0.2823, 0.2256], ["O", "4a", 0, 0.4681, 0.734], ["O", "8b", 0.1594, 0.0135, 0.2732], ["O", "8b", 0.1595, 0.2365, 0.7569]], "relaxed_in": "r²SCAN", "starting_structure": "a calculated one from the Alexandria database"}, "values": {"host_band_gap_eV": 5.44, "stable_charges": [1, -1], "transition_levels": [{"charges": "+1/-1", "above_valence_band_eV": 4.57, "below_conduction_band_eV": 0.86}]}, "ground_state": {"method": "r²SCAN", "program": "our DFT code", "energy_above_hull_meV_per_atom": 29, "magnetic_order": "none"}, "notes_on_the_results": {"notes": ["Charges from +1 to −1 were calculated, in a supercell of 60 atoms whose images lie 9.6 Å apart. There, at one mean-value k-point, away from Γ, VASP relaxed 13 defect structures with PBEsol, and then, with r²SCAN, the best at each charge that the defect held. A relaxation stops, often at its first step in the second functional, once it is predicted to gain under 4 meV more in the first or 8 meV in the second, and that gain is counted. One that runs out of steps may have up to 50 meV left. The size correction (after Kumagai and Oba) uses a static permittivity of 17.3 to 18.4 by axis. Of two sites it is on the one that is lowest at a charge of +1, by 0.03 eV in PBEsol. Its other charges were started only there, and on another site its levels may differ.", "As the Fermi level rises through the gap, the defect's charge goes from +1 to −1. (+1/−1) lies 4.57 eV above the valence-band top and 0.86 eV below the conduction-band bottom. It takes more than one electron at once (negative U), and there the charge 0 lies 0.30 eV higher.", "Counting from the valence-band top, the study from r²SCAN's energies, in HSE06's gap of 4.3 eV, has (+1/−1) at 3.56 eV. That puts (+1/−1) 0.72 eV below HSE06's conduction-band bottom.", "At a charge of +1, it has 6 O at 2.06 to 2.34 Å, where La had 7 O at 2.37 to 2.74 Å (of which 1 O is now 3.20 Å away). At a charge of −1, it has 6 O at 2.07 to 2.30 Å, where La had 7 O at 2.37 to 2.74 Å (of which 1 O is now 3.35 Å away), and one O atom has moved 1.3 Å towards the defect's site."]}, "run_times": {"this_property": ["Our DFT code, r²SCAN DFPT permittivity and Born charges with their ground state (20 atoms, 32 k-points, further k-points of its own for the field's response): 21 s on 16 vCPUs (AMD EPYC).", "Our DFT code, RPA@r²SCAN dielectric matrix at one q-point with its ground state (20 atoms, 2 k-points, 1,373 empty bands, 150 eV screening cutoff): 35 s on 16 vCPUs (AMD EPYC).", "Our DFT code, DD-RSH-CAM single point (20 atoms, 16 k-points): 57 s on 16 vCPUs (Intel Xeon 6975P-C).", "Our DFT code, DD-RSH-CAM's screened stand-in single point with band energies (20 atoms, 16 k-points, bands at 2 k-points): 1.8 min on 16 vCPUs (Intel Xeon).", "Our DFT code, r²SCAN single point (20 atoms, 32 k-points): 20 s on 4 vCPUs (Intel Xeon Platinum 8488C).", "Our DFT code, HSE06 single point with band energies (20 atoms, 16 k-points, bands at 2 k-points): 47 s on 16 vCPUs (AMD EPYC 9R45).", "Our DFT code, r²SCAN single point with band energies (20 atoms, 54 k-points, bands at 4 k-points): 64 s on 4 vCPUs (AMD EPYC 7R43).", "Our DFT code, r²SCAN DFPT Γ-point phonons, permittivity and Born charges with their ground state (20 atoms, 32 k-points, further k-points of its own for the field's response): 1.7 min on 16 vCPUs (AMD EPYC).", "pydefect, finite-size charge corrections, 22 runs: 2 to 7 s each on 4 vCPUs, summing to 70 s.", "Its runs, timed or not, include those on the perfect crystal, and the semilocal search for the defect's structures."]}}